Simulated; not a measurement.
{"formula": "SrBi2SnS6", "space_group": "R3", "property": "surface energy and band edges", "of": {"face": "(0 1 -1 5)", "terminations": ["S, with SrBiS at 0.43 Å beneath it as cut", "S, with BiSn at 0.55 Å beneath it as cut"]}, "method": {"name": "r²SCAN+rVV10 on a slab", "program": "dft"}, "notes": ["The cut breaks 6.0 Bi–S (2.80 to 2.85 Å), 3.6 Sr–S (2.87 to 3.04 Å) and 2.4 Sn–S (2.60 Å) bonds per nm², for the two new faces together.", "The slab's two sides differ, so its energy and stress are their means, and any pair of numbers is in the order of the terminations.", "The slab is bare and stoichiometric. A learned potential (PET-OMat) chose its cut.", "The values leave out spin–orbit coupling.", "The remaining notes are on the crystal's structure and ground state.", "Without spin–orbit coupling, the gap in r²SCAN+rVV10 of a compound of Pb, Bi or Po can be far wider than the real one, as it is in PbTe and Bi₂Te₃.", "With spin–orbit coupling a gap in r²SCAN+rVV10 is usually too narrow, so it needn't be nearer the real one than the gap without."], "caution": "Some of these results are doubtful; see the notes after them.", "values": {"mean_surface_energy_J_per_m2": null, "ionisation_energy_eV": null, "electron_affinity_eV": null}, "structure": {"cell": {"a": 7.027, "c": 18.532}, "sites": [["Sr", "3a", 0, 0, 0], ["Bi", "3a", 0, 0, 0.2047], ["Bi", "3a", 0, 0, 0.7132], ["Sn", "3a", 0, 0, 0.5136], ["S", "9b", 0.0382, 0.3371, 0.1102], ["S", "9b", 0.0629, 0.6836, 0.272]], "relaxed_in": "r²SCAN+rVV10", "starting_structure": "a calculated one from the Alexandria database", "slab": {"atoms": 60, "thickness_A": 19.0, "surface_cell": {"a": 7.03, "b": 12.38, "gamma": 73.5}}}, "ground_state": {"method": "r²SCAN+rVV10", "program": "dft", "energy_above_hull_meV_per_atom": 90, "magnetic_order": "none"}, "notes_on_the_results": {"notes": ["As cut, the slab has an electric field inside, from a polar cut or from charge that passes between its sides, and it wasn't relaxed. Another termination of this face needn't have one. Such a field tilts a slab's levels, and makes its energy depend on its thickness. So its figures are unreliable, and none is given as a value."], "on_the_method": {"known_error": "None applies, since it gives no value."}}, "run_times": {"this_property": ["The learned potential PET-OMat, first guess at the structure, which DFT may not use (10 atoms): 10 s on 4 vCPUs (Intel Xeon).", "The learned potential PET-OMat, screening and relaxations of candidate slabs, 5 runs (at most 128 atoms): from 67 s (1 face) to 9.4 min (14 faces) on 16 vCPUs (AMD EPYC), summing to 16 min.", "r²SCAN+rVV10 single point, 28 runs: from 6 s (20 atoms, 30 k-points) to 4.4 min (120 atoms, 20 k-points, cell with vacuum) on 16 vCPUs, summing to 35 min.", "r²SCAN+rVV10 single point, 5 runs (10 atoms): from 14 s (45 k-points) to 20 s (36 k-points) on 4 vCPUs (Intel Xeon), summing to 78 s.", "r²SCAN+rVV10 relaxation in a fixed cell, 6 runs (cell with vacuum): from 15 s (30 atoms, 9 k-points, 6 steps) to 3.2 min (80 atoms, 15 k-points, 9 steps) on 16 vCPUs (AMD EPYC), summing to 7.7 min.", "r²SCAN+rVV10 single point with band energies (40 atoms, 64 k-points, bands at 8 k-points, cell with vacuum): 64 s on 16 vCPUs (Intel Xeon).", "r²SCAN+rVV10 single point with band energies, 2 runs (10 atoms, bands at 1 k-point): 14 s (3×3×3 k-mesh) and 19 s (4×4×4 k-mesh) on 4 vCPUs (Intel Xeon).", "HSE06 single point with band energies (10 atoms, 4×4×4 k-mesh, bands at 2 k-points): 37 s on 16 vCPUs (AMD EPYC).", "HSE06 single point, 2 runs (cell with vacuum): 41 s (30 atoms, 9 k-points) and 4.4 min (60 atoms, 6 k-points) on 16 vCPUs (AMD EPYC).", "Together these used 18 vCPU-hours.", "These runs were for 8 cuts of its faces together."]}}